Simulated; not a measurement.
{"material": "amorphous SiO₂/largely crystalline HfO₂ with an oxide layer of 75% Pm and 25% Eu", "family": "dipole layers between amorphous silica and largely crystalline hafnia", "design": {"dopant": "Eu", "codopant": "Pm", "share": 75}, "added_cations_1e14_per_cm2": {"Eu": 1.81, "Pm": 5.44}, "method": "Learned potentials made this structure. NEP89 quenched the two films, and PET-MAD relaxed them, and then, with every mass set to 25 u, melted the middle of the stack at 5000 K, held it at 3200 K for 4.5 ps, cooled it to 1400 K in 9 ps and then to 100 K, and relaxed it. r²SCAN in VASP at 420 eV (PAW, Γ point, dipole correction) then relaxed it for up to 12 steps, towards 0.12 eV/Å. Atoms tagged 0 stayed where the potentials put them, and those tagged 2 moved as one body. A threshold shift is the vacuum step of a blank, which is the same stack with a layer of HfO₂, less this stack's. The learned potential is poor for open 4f shells, so it melted Y in place of Eu, and only the DFT relaxation tells the two apart. There Eu is trivalent, with its 4f electrons held in the core, so their levels are left out of the gap. The learned potential is poor for open 4f shells, so it melted La in place of Pm, and only the DFT relaxation tells the two apart. There Pm is trivalent, with its 4f electrons held in the core, so their levels are left out of the gap. Our DFT code has no PAW file of Eu, Gd or Yb with 4f in the core, so VASP calculated these cells. The undoped ones are our DFT code's.", "check_against_measurements": "This method missed its check: for six elements, differences between mean shifts were 0.32 V off, where 0.25 was allowed and predicting no change gives 0.44. That supports a large change's direction, and not its size. The other quantities are unchecked. No measured shift was compared for Eu. No measured shift was compared for Pm.", "limits": "There is no silicon channel, gate metal or fixed charge, and the layer was put at the interface by hand. The potentials have no explicit long-range electrostatics. PET-MAD's energies favour large dipoles more than r²SCAN's do, so it probably exaggerates differences between layers. The slab's free faces can set its gap. The melt's height is fixed by an assumed volume for each oxide, which the added thickness mostly repeats.", "note": "This is one small glass. Its step scatters from glass to glass by 0.6 to 1.2 V, depending on the layer, so only the mean of many is a prediction. A state's shares are of its weight inside VASP's PAW spheres, and another division would give other shares.", "caution": "Some of these results are doubtful; see the notes after them.", "zero_of_the_shifts": "The blank only adds HfO₂ to HfO₂, which should shift nothing, yet its vacuum step lies 0.26 ± 0.05 V from that of the stack with no layer, for an unknown cause. So the zero of these shifts is unsure by about that much, and those from the blank were mostly more negative than the measured ones.", "threshold_shift_of_all_cells_V": {"mean": -0.5, "standard_error": 0.063, "cells": 128, "mean_from_the_stack_with_no_layer": -0.236}, "r2SCAN": {"vacuum_step_hafnia_less_silica_eV": -1.064, "slab_gap_eV": 4.375, "highest_filled_state_shares": {"Si": 0.0, "O": 0.95, "Hf": 0.05, "Pm": 0.0, "Eu": 0.0}, "lowest_empty_state_shares": {"Si": 0.0, "O": 0.16, "Hf": 0.24, "Pm": 0.55, "Eu": 0.04}, "threshold_shift_V": -0.354, "largest_force_left_eV_per_angstrom": 0.142, "dopants": {"Eu": {"effective_coordination_number": 5.42, "oxygen_bond_angstrom": 2.271, "share_of_its_oxygens_on_Si": 0.92, "share_of_its_oxygens_on_Hf": 0.08}, "Pm": {"effective_coordination_number": 5.81, "oxygen_bond_angstrom": 2.377, "share_of_its_oxygens_on_Si": 0.46, "share_of_its_oxygens_on_Hf": 0.64}}, "Si_O_Si_bridges": 39, "oxygens_on_one_Si": 18, "O_O_bonds": 0}, "structure_from_the_learned_potentials": {"cell_angstrom": [10.5, 10.5, 29.0], "elements": "Si O O Si Si Si Si O O Si Si O Si O O O O O O Si O O Si O O O O Si O Si O Si O O O O O O Si O O O Si O Si O Si Si O Si O Si Si O O Si O O O O O O O Si O Si O O O O O O O O O Hf Hf Hf O O O Hf O Hf O Hf O Hf Hf Hf O O O Hf O O Hf Hf O O Hf Hf O O O Hf O O Hf O O Hf O O O O O Hf Hf O O Hf O O Hf O O Hf Hf O O O O O O O O O O O Hf O O O O Pm Pm Pm O O O O Pm O O O O Eu Pm O O Pm Eu O", "tags": "00011000001101010111011001100101111101110100111110001101111001001010101012121222221222212211211211212121112211121121212211221222211121121121112211111111111111111111", "positions_angstrom": [[0.76, 0.581, 5.714], [4.452, 4.374, 7.88], [8.65, 3.185, 6.603], [1.288, 0.127, 12.607], [9.753, 4.478, 10.41], [4.683, 7.5, 6.413], [5.706, 1.906, 5.806], [0.191, 9.733, 6.42], [2.17, 0.05, 5.061], [8.631, 1.666, 6.014], [6.168, 6.954, 10.303], [4.515, 7.213, 10.174], [9.533, 9.768, 7.563], [0.032, 6.496, 13.177], [4.379, 6.017, 5.8], [0.839, 4.482, 10.825], [1.183, 1.844, 6.639], [1.681, 9.099, 13.04], [9.123, 3.245, 11.167], [5.904, 4.542, 12.552], [5.341, 3.475, 5.542], [5.363, 10.198, 9.474], [3.173, 0.836, 14.709], [3.704, 10.429, 7.316], [3.813, 7.754, 7.769], [2.668, 7.194, 14.48], [9.161, 5.928, 10.946], [9.352, 4.511, 7.206], [2.787, 3.875, 5.903], [2.252, 5.217, 10.604], [4.206, 8.718, 5.423], [6.315, 6.919, 15.675], [10.329, 9.811, 8.963], [2.432, 1.085, 13.249], [7.141, 4.138, 13.594], [6.788, 0.27, 11.773], [7.197, 1.58, 5.263], [4.744, 1.198, 14.606], [3.587, 3.407, 8.947], [4.81, 9.231, 12.121], [8.646, 0.603, 7.256], [3.469, 4.169, 10.367], [1.56, 3.396, 6.85], [2.054, 3.38, 8.396], [3.198, 7.504, 9.208], [2.533, 1.859, 15.769], [0.813, 9.288, 10.127], [1.956, 8.631, 14.591], [2.278, 8.76, 9.635], [7.62, 7.162, 7.562], [9.89, 1.242, 5.02], [4.726, 0.668, 8.346], [5.873, 9.72, 10.978], [0.52, 8.717, 15.363], [8.622, 8.436, 7.559], [9.681, 7.135, 11.908], [6.962, 6.556, 8.96], [3.984, 1.862, 9.2], [10.371, 0.543, 13.249], [9.582, 4.357, 8.803], [0.354, 4.46, 6.571], [0.035, 8.133, 10.949], [4.675, 0.869, 5.086], [4.265, 4.461, 6.255], [6.116, 5.986, 11.638], [3.661, 10.243, 5.691], [2.232, 6.214, 9.311], [8.454, 5.859, 6.978], [2.53, 6.02, 11.96], [5.608, 1.663, 7.423], [4.576, 4.878, 13.453], [6.298, 7.531, 6.675], [4.702, 5.122, 20.367], [6.552, 1.694, 23.977], [10.224, 7.065, 18.167], [5.114, 1.693, 22.452], [6.014, 1.757, 18.492], [10.37, 5.188, 22.447], [6.227, 10.442, 22.165], [8.997, 5.187, 23.916], [3.701, 6.948, 21.972], [10.364, 1.692, 22.448], [9.851, 1.668, 20.136], [5.112, 8.694, 22.457], [3.699, 10.446, 21.969], [7.7, 10.441, 23.549], [8.959, 3.433, 21.964], [3.366, 6.8, 19.765], [7.702, 6.94, 23.55], [7.703, 3.438, 23.547], [6.341, 8.157, 16.734], [4.892, 1.684, 20.296], [3.741, 8.698, 23.929], [1.054, 5.476, 17.495], [2.384, 8.609, 20.106], [8.952, 6.943, 21.965], [3.476, 10.446, 19.789], [8.962, 10.327, 19.733], [1.3, 8.693, 23.976], [7.315, 2.956, 19.397], [2.45, 6.943, 23.554], [9.167, 3.612, 19.754], [6.236, 3.441, 22.156], [8.386, 9.203, 15.166], [2.366, 4.628, 16.233], [3.406, 3.39, 19.923], [0.986, 3.44, 22.156], [6.558, 5.189, 23.977], [9.417, 0.382, 14.944], [3.018, 9.755, 15.132], [10.477, 5.728, 15.678], [2.452, 3.44, 23.551], [5.73, 7.567, 14.309], [4.95, 8.969, 20.341], [0.979, 6.942, 22.163], [10.236, 8.716, 20.293], [0.977, 10.444, 22.163], [1.047, 8.688, 18.572], [2.448, 10.444, 23.553], [8.993, 8.692, 23.92], [5.564, 5.569, 16.181], [6.037, 8.884, 18.595], [3.743, 1.693, 23.926], [3.708, 3.439, 21.968], [9.111, 6.905, 19.814], [6.228, 6.943, 22.166], [1.306, 5.19, 23.977], [10.364, 8.693, 22.449], [5.119, 5.19, 22.453], [2.323, 4.984, 19.302], [4.841, 0.03, 18.215], [2.25, 10.208, 18.125], [8.949, 10.443, 21.963], [4.429, 3.207, 18.19], [2.31, 1.747, 19.78], [6.553, 8.692, 23.98], [2.235, 7.131, 17.976], [7.74, 8.388, 19.587], [1.3, 1.696, 23.978], [10.37, 3.837, 18.103], [9.411, 7.421, 14.76], [9.844, 1.956, 16.034], [3.746, 5.191, 23.922], [8.993, 1.687, 23.922], [10.109, 10.182, 18.121], [1.037, 1.652, 17.691], [6.042, 5.085, 18.454], [4.457, 3.511, 15.657], [8.625, 7.879, 12.884], [6.786, 8.396, 10.667], [10.217, 5.24, 20.432], [7.332, 0.211, 18.654], [8.301, 3.731, 15.61], [1.153, 0.108, 11.011], [7.865, 6.363, 15.498], [4.933, 7.109, 18.639], [5.898, 3.313, 11.547], [4.215, 7.15, 12.761], [6.254, 9.907, 14.12], [8.14, 5.377, 19.028], [6.549, 2.813, 16.752], [1.64, 5.099, 14.042], [7.612, 2.243, 12.183], [7.855, 1.351, 14.273]]}, "structure_after_r2SCAN": {"cell_angstrom": [10.5, 10.5, 29.0], "elements": "Si O O Si Si Si Si O O Si Si O Si O O O O O O Si O O Si O O O O Si O Si O Si O O O O O O Si O O O Si O Si O Si Si O Si O Si Si O O Si O O O O O O O Si O Si O O O O O O O O O Hf Hf Hf O O O Hf O Hf O Hf O Hf Hf Hf O O O Hf O O Hf Hf O O Hf Hf O O O Hf O O Hf O O Hf O O O O O Hf Hf O O Hf O O Hf O O Hf Hf O O O O O O O O O O O Hf O O O O Pm Pm Pm O O O O Pm O O O O Eu Pm O O Pm Eu O", "tags": "00011000001101010111011001100101111101110100111110001101111001001010101012121222221222212211211211212121112211121121212211221222211121121121112211111111111111111111", "positions_angstrom": [[0.76, 0.581, 5.714], [4.452, 4.374, 7.88], [8.65, 3.185, 6.603], [1.578, 0.244, 12.622], [9.761, 4.619, 10.402], [4.683, 7.5, 6.413], [5.706, 1.906, 5.806], [0.191, 9.733, 6.42], [2.17, 0.05, 5.061], [8.631, 1.666, 6.014], [6.182, 7.059, 10.269], [4.539, 7.392, 10.161], [9.533, 9.768, 7.563], [0.098, 6.606, 13.124], [4.379, 6.017, 5.8], [0.847, 4.61, 10.782], [1.183, 1.844, 6.639], [1.985, 9.19, 13.035], [9.114, 3.468, 11.272], [5.807, 4.734, 12.493], [5.341, 3.475, 5.542], [5.482, 10.239, 9.406], [3.683, 1.07, 14.395], [3.704, 10.429, 7.316], [3.813, 7.754, 7.769], [2.881, 7.387, 14.542], [9.187, 6.102, 10.888], [9.352, 4.511, 7.206], [2.787, 3.875, 5.903], [2.265, 5.329, 10.588], [4.206, 8.718, 5.423], [6.482, 7.326, 15.408], [10.34, 9.881, 8.958], [2.877, 1.156, 12.956], [6.964, 4.36, 13.64], [7.12, 0.344, 11.604], [7.197, 1.58, 5.263], [5.27, 1.335, 14.28], [3.583, 3.421, 8.961], [4.984, 9.552, 12.053], [8.646, 0.603, 7.256], [3.452, 4.245, 10.346], [1.56, 3.396, 6.85], [2.054, 3.38, 8.396], [3.2, 7.618, 9.211], [3.091, 2.266, 15.326], [0.852, 9.42, 10.126], [2.288, 8.887, 14.641], [2.331, 8.915, 9.625], [7.62, 7.162, 7.562], [9.89, 1.242, 5.02], [4.726, 0.668, 8.346], [6.065, 9.86, 10.9], [0.919, 8.985, 15.511], [8.622, 8.436, 7.559], [9.752, 7.277, 11.879], [6.948, 6.577, 8.946], [3.989, 1.868, 9.211], [10.875, 0.674, 13.6], [9.582, 4.357, 8.803], [0.354, 4.46, 6.571], [0.156, 8.217, 10.925], [4.675, 0.869, 5.086], [4.265, 4.461, 6.255], [6.101, 6.129, 11.606], [3.661, 10.243, 5.691], [2.242, 6.327, 9.296], [8.454, 5.859, 6.978], [2.566, 6.188, 11.902], [5.608, 1.663, 7.423], [4.466, 5.069, 13.386], [6.298, 7.531, 6.675], [4.942, 5.794, 19.92], [6.733, 2.393, 23.502], [10.432, 7.668, 17.72], [5.295, 2.392, 21.976], [6.256, 2.387, 18.156], [10.551, 5.887, 21.972], [6.408, 11.14, 21.689], [9.178, 5.886, 23.44], [3.882, 7.647, 21.497], [10.545, 2.391, 21.973], [10.03, 2.313, 19.721], [5.293, 9.393, 21.982], [3.88, 11.145, 21.494], [7.881, 11.14, 23.074], [9.14, 4.131, 21.489], [3.639, 7.533, 19.312], [7.883, 7.639, 23.074], [7.884, 4.136, 23.072], [6.486, 8.744, 16.249], [5.072, 2.356, 19.872], [3.922, 9.397, 23.454], [1.274, 6.0, 17.316], [2.583, 9.306, 19.531], [9.134, 7.641, 21.49], [3.62, 11.126, 19.3], [9.235, 11.022, 19.179], [1.481, 9.392, 23.501], [7.496, 3.617, 19.066], [2.631, 7.641, 23.079], [9.353, 4.269, 19.367], [6.416, 4.14, 21.681], [8.779, 9.497, 15.118], [2.456, 4.787, 16.188], [3.635, 4.075, 19.485], [1.167, 4.139, 21.681], [6.739, 5.888, 23.502], [9.723, 0.766, 15.178], [3.394, 10.041, 14.999], [10.666, 6.048, 15.542], [2.632, 4.139, 23.075], [6.002, 7.813, 13.958], [5.108, 9.597, 19.866], [1.16, 7.641, 21.688], [10.464, 9.445, 19.716], [1.158, 11.142, 21.688], [1.267, 9.331, 17.926], [2.628, 11.142, 23.078], [9.174, 9.391, 23.445], [5.633, 6.072, 15.958], [6.237, 9.52, 18.147], [3.924, 2.392, 23.45], [3.889, 4.138, 21.493], [9.301, 7.59, 19.344], [6.408, 7.642, 21.691], [1.487, 5.889, 23.501], [10.545, 9.392, 21.974], [5.3, 5.889, 21.978], [2.542, 5.691, 19.026], [5.043, 0.682, 17.808], [2.377, 10.952, 17.648], [9.13, 11.142, 21.487], [4.717, 3.857, 17.786], [2.529, 2.472, 19.246], [6.734, 9.39, 23.504], [2.48, 7.724, 17.557], [7.953, 9.068, 19.097], [1.481, 2.395, 23.503], [10.627, 4.362, 17.819], [9.672, 7.738, 14.727], [10.243, 2.695, 15.604], [3.927, 5.89, 23.446], [9.174, 2.386, 23.447], [10.229, 10.906, 17.382], [1.513, 2.528, 17.067], [6.266, 5.655, 18.103], [4.85, 3.897, 15.387], [8.79, 8.145, 12.866], [6.877, 8.464, 10.615], [10.416, 5.94, 19.967], [7.558, 0.859, 18.181], [8.604, 4.243, 15.334], [1.137, 0.207, 11.072], [8.046, 6.726, 15.384], [5.247, 7.722, 18.223], [5.834, 3.494, 11.508], [4.214, 7.54, 12.659], [6.757, 10.039, 13.935], [8.34, 6.031, 18.618], [6.877, 3.434, 16.47], [1.845, 5.402, 14.007], [7.56, 2.407, 12.222], [8.153, 1.519, 14.282]]}, "notes_on_the_results": {"known_limit": "Where our DFT code holds a lanthanide's 4f shell in the core, it uses pslibrary's PAW files with an added f projector. That projector was set by agreement with VASP, so a repeat in VASP isn't wholly independent. "}, "run_times": ["melt and quench of 2 cells with the learned potential PET-MAD, 64 runs (164 atoms): 1,916 to 7,999 s each on 4 vCPUs (AMD EPYC, Intel Xeon).", "r²SCAN relaxation in VASP, 128 runs (164 atoms): 861 to 7,116 s each on 16 vCPUs (AMD EPYC, Intel Xeon).", "HSE06 single point in VASP, 4 runs (164 atoms): 1,146 to 2,007 s each on 16 vCPUs (AMD EPYC)."]}